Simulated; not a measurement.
{"formula": "Sr3YRhO6", "space_group": "R-3c", "property": "core-level shift in X-ray photoemission", "of": {"line": "Sr 3d", "reference": "strontium, in space group 225"}, "method": {"name": "r²SCAN without spin–orbit coupling, with a core electron taken out of one atom in a supercell of 44 atoms, and the valence electrons relaxed (ΔSCF). Our own script subtracts the reference crystal's result", "program": "VASP 6.6.1, with our DFT code and pydefect 0.10.1 for a charged supercell's images", "known_error": "In our tests on 16 lines of oxides with a gap, 11 shifts were 0.4 to 1.5 eV above the measured ones, by 1.1 on average, and the others, which were Ti's and those of the narrow-gap Bi₂O₂Se, were up to 0.8 below them."}, "notes": ["The hole leaves the supercell charged. The screening part includes a correction of +0.55 eV for its periodic images, with the electrons' permittivity of 4.2 to 5.0 that our DFT code gives in r²SCAN.", "Counted from the valence band's top, as the known error's measurements of such crystals are too, a shift tells as much of that top as of the atom's charge. Counted from the Fermi level, as most spectra are, the line would lie higher by up to that top's real distance from the conduction band. The top is r²SCAN's, whose error differs between kinds of state, so a small shift between two crystals with unlike tops may be the functional's.", "A positive shift is a higher binding energy than the reference's. The initial-state part is from the level's depth in the ground state, and the screening part is positive where the hole is screened less well than in the reference. Satellites, vibrations and surfaces are left out.", "The level's depth is from the crystal's own cell, and the screening part from two runs of the supercell with the same settings, with the hole and without. There the hole's atom is a species of its own, and the others may have softer PAW files.", "The reference was calculated at its measured structure.", "The remaining notes are on the crystal's structure and ground state.", "In our tests on compounds of Rh, Ir, Pd, Pt or Au with oxygen or a halogen, the gap in r²SCAN was typically 30 to 50% narrower than HSE06's, which may itself be too wide."], "values": {"binding_energy_from_the_valence_band_top_eV": 132.22, "binding_energy_shift_eV": -1.98, "initial_state_part_eV": -3.5, "screening_part_eV": 1.52, "counted_from": "the valence band's top", "reference_counted_from": "the Fermi level"}, "structure": {"cell": {"a": 9.775, "c": 11.335}, "sites": [["Sr", "18e", 0.3696, 0, 0.25], ["Y", "6a", 0, 0, 0.25], ["Rh", "6b", 0, 0, 0], ["O", "36f", 0.0226, 0.179, 0.3877]], "relaxed_in": "r²SCAN", "starting_structure": "a calculated one from the Materials Project"}, "ground_state": {"method": "r²SCAN", "program": "our DFT code", "energy_above_hull_meV_per_atom": 0, "magnetic_order": "none"}, "run_times": {"this_property": ["Our DFT code, r²SCAN DFPT permittivity and Born charges with their ground state (22 atoms, 54 k-points, 54-point k-mesh for the density and further k-points of its own for the field's response): 15 s on 16 vCPUs (AMD EPYC).", "pydefect, image-charge correction: 2 s on 4 vCPUs (Intel Xeon).", "Its runs, timed or not, include those on its reference."]}}